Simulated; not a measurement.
{"formula": "CsCd2InCl6", "space_group": "Cmcm", "property": "relaxed structure and formation energy", "method": {"name": "r²SCAN+rVV10", "program": "dft"}, "notes": ["The hull is built from a list of measured and predicted phases of these elements, in the same method. Most of those were relaxed by a learned potential and then loosely by DFT, which in a few left the potential's cell as it was.", "A label such as Cl1 counts that element's sites, in the structure's order.", "The formation energy is relative to bcc Cs, hcp Cd, fcc In and Cl₂ molecules.", "Our list of phases has no other structure of this formula, so none was compared.", "The gap of a halide in r²SCAN+rVV10 is typically 25 to 35% too narrow, by our tests."], "structure": {"cell": {"a": 16.786, "b": 11.295, "c": 5.699}, "sites": [["Cs", "4c", 0, 0.1254, 0.25], ["Cd", "8g", 0.2482, 0.3755, 0.25], ["In", "4c", 0, 0.6183, 0.25], ["Cl", "8g", 0.103, 0.3864, 0.25], ["Cl", "8g", 0.1071, 0.8616, 0.25], ["Cl", "8g", 0.2451, 0.1243, 0.25]], "relaxed_in": "r²SCAN+rVV10", "before_relaxation": {"source": "a calculated one from the Alexandria database", "space_group": "C2/c", "cell": {"a": 14.619, "b": 14.476, "c": 7.294, "beta": 96.77}, "sites": [["Cs", "4e", 0, 0.1027, 0.25], ["Cd", "8f", 0.2137, 0.4139, 0.2742], ["In", "4e", 0, 0.7023, 0.25], ["Cl", "8f", 0.1171, 0.1076, 0.697], ["Cl", "8f", 0.1212, 0.2884, 0.1239], ["Cl", "8f", 0.1706, 0.4341, 0.6047]]}}, "values": {"formation_energy_eV_per_atom": -1.5, "energy_above_hull_meV_per_atom": 67, "cohesive_energy_eV_per_atom": 2.9, "band_gap_eV": 2.66, "gap_is_direct": false, "least_direct_gap_eV": 3.04, "density_g_per_cm3": 4.21, "volume_Å3_per_atom": 27.01, "magnetic_order": "none", "dimensions_of_bonding": 3, "is_polar": false, "nearest_neighbours_Å": {"Cd–Cl": 2.43, "In–Cl": 3.14, "Cs–Cl": 3.37}, "neighbours": {"Cs": "10 Cl (8 at 3.37 to 3.48 and 2 at 4.11 Å), 2 Cs at 4.02 Å and 2 In at 4.06 Å", "Cd": "6 Cl (2 at 2.43 to 2.44 and 4 at 2.81 to 2.85 Å, the nearest two 179° apart) [CdCl₆ octahedron, uneven bonds]", "In": "8 Cl (2 at 3.14, 2 at 3.28 and 4 at 3.33 Å) [InCl₈ cube]", "Cl1": "1 Cd at 2.44 Å, 3 In (1 at 3.14 and 2 at 3.33 Å) and 1 Cs at 3.42 Å", "Cl2": "1 Cd at 2.43 Å, 1 In at 3.28 Å and 3 Cs (2 at 3.37 and 1 at 3.48 Å)", "Cl3": "4 Cd (1 at 2.81, 1 at 2.84 and 2 at 2.85 Å) and 1 Cs at 4.11 Å"}, "shortest_distances_of_other_pairs_Å": {"In–In": 3.91}, "lowest_mixture_of_other_formulas": [{"formula": "CsCdCl3", "space_group": "P6_3/mmc", "share_of_atoms": 0.5, "formation_energy_eV_per_atom": -1.864, "structure_is_from": "the Materials Project"}, {"formula": "CdInCl3", "space_group": "Pnma", "share_of_atoms": 0.5, "formation_energy_eV_per_atom": -1.271, "structure_is_by_analogy": true}], "energy_above_that_mixture_meV_per_atom": 67}, "notes_on_the_results": {"notes": ["DFT reaches this structure both by itself and after a learned potential has taken the relaxation's first steps. No distortion of lower symmetry was looked for, except any that an order of spins or orbitals brings, so the crystal may be unstable against one.", "The crystal's relaxation began in space group C2/c with 20 atoms in the primitive cell, and ended within 0.03 Å of the higher symmetry of space group Cmcm.", "Through its 6 Cl, Cd shares edges with 4 Cd, and corners with 4 Cd (Cd–Cl–Cd 175 to 177°) and 4 In. Through its 8 Cl, In shares faces with 2 In, edges with 2 In, and corners with 8 Cd. That count leaves out Cs.", "No moments survive from a start with parallel spins.", "The band gap is indirect, from a point near k = (0.08, 0.39, 0.46) to Γ. The least direct gap lies at Γ. Here k is in the reciprocal axes of the conventional cell."], "on_the_method": {"known_error": "On compounds with a large volume per atom in our tests, it missed measured formation enthalpies by 0.06 eV per atom and volumes by 1.7% on average. Its competing phases and elements may have used any of our builds. Put on one zero, their energies agreed within 0.13 meV per atom in nine of ten, but about one magnetic run in fifty ended in another state."}}, "run_times": {"relaxation_and_ground_state": ["The learned potential PET-MAD, first guess at the structure, which DFT may not use (20 atoms): 33 s on 4 vCPUs (AMD EPYC).", "r²SCAN+rVV10 single point, 2 runs (20 atoms, 16 k-points, spin-polarised): 7 to 12 s each on 16 vCPUs.", "r²SCAN+rVV10 relaxation, 5 runs (20 atoms): from 9 s (80 k-points, 2 steps) to 21 s (16 k-points, 12 steps) on 16 vCPUs, summing to 70 s.", "r²SCAN+rVV10 single point with band energies, 3 runs (20 atoms, 16 k-points): from 15 s (bands at 51 k-points) to 31 s (bands at 15 k-points) on 16 vCPUs (Intel Xeon), summing to 63 s.", "Together these used 43 vCPU-minutes."]}}